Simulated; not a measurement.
{"series": "The ions of FeBrₙ(CO)4, in the gas", "what_changes": "the number of Br ligands, n", "about": "These values are gathered from the members' own records, and the series may have further members that aren't given here. A pair of members is compared in the methods that have both. The methods disagree on it if two put it in opposite orders, each by more than any stated margin, and it's otherwise too close to tell if one is within that margin. Signs are counted likewise. A percentage is null where the mean size is within the margin. Agreement between methods doesn't show that they're right.", "quantities": [{"quantity": "the vertical ionisation energy, in eV", "methods_and_checks": ["Single points in PySCF, in a triple-zeta basis with diffuse functions (quadruple zeta for CCSD(T)), on ωB97X-D3(BJ) structures, with a shared spin–orbit shift and, unless the value is vertical, zero-point energy. A member may never have been made. The check that follows covers only the members that are marked as within it. On 24 measured vertical ionisation energies of transition metals' compounds (d⁰ and d¹⁰ halides and oxides, metallocenes and two carbonyls), ωB97M-V is off by a mean of 0.22 eV (2.3%), which passes the limit of 5% that was set beforehand, as do its trends."], "members": [{"member": "Fe(CO)4", "note": "The methods disagree on the spin of Fe(CO)4: the singlet is lower in B2GP-PLYP-D3(BJ), by up to 1.11 eV. The relaxed Fe(CO)4 is taken as the triplet in every method. In the reference determinant of B2GP-PLYP-D3(BJ), Fe(CO)4 is a mixture of spins (⟨S²⟩ is 2.44, against 2.00 for a pure triplet), which makes B2GP-PLYP-D3(BJ) less sure.", "ωB97M-V": 7.89, "PBE0-D3(BJ)": 8.25, "r²SCAN-D4": 8.56, "B2GP-PLYP-D3(BJ)": 8.41, "CCSD(T)": 8.18}, {"member": "FeBr(CO)4", "ωB97M-V": 8.15, "PBE0-D3(BJ)": 8.36, "r²SCAN-D4": 8.39, "B2GP-PLYP-D3(BJ)": 8.99}, {"member": "FeBr2(CO)4", "ωB97M-V": 9.07, "PBE0-D3(BJ)": 8.76, "r²SCAN-D4": 8.62, "B2GP-PLYP-D3(BJ)": 8.9}], "agreement": {"margin": 0.05, "all methods": {"on_each_member's_sign": {"agree": 3, "disagree": 0}, "on_each_pair's_order": {"agree": 1, "disagree": 2}}, "PBE0-D3(BJ) against ωB97M-V": {"on_each_member's_sign": {"agree": 3, "disagree": 0}, "on_each_pair's_order": {"agree": 3, "disagree": 0}, "mean_difference": 0.0867, "mean_absolute_difference_as_percent_of_the_mean_size": 3.5, "mean_absolute_difference_in_changes_between_members_as_percent_of_their_mean_size": 56.8}, "r²SCAN-D4 against ωB97M-V": {"on_each_member's_sign": {"agree": 3, "disagree": 0}, "on_each_pair's_order": {"agree": 2, "disagree": 1}, "mean_difference": 0.153, "mean_absolute_difference_as_percent_of_the_mean_size": 5.4, "mean_absolute_difference_in_changes_between_members_as_percent_of_their_mean_size": 94.9}, "B2GP-PLYP-D3(BJ) against ωB97M-V": {"on_each_member's_sign": {"agree": 3, "disagree": 0}, "on_each_pair's_order": {"agree": 2, "disagree": 1}, "mean_difference": 0.397, "mean_absolute_difference_as_percent_of_the_mean_size": 6.1, "mean_absolute_difference_in_changes_between_members_as_percent_of_their_mean_size": 85.6}}}, {"quantity": "the adiabatic ionisation energy, in eV", "methods_and_checks": ["Single points in PySCF, in a triple-zeta basis with diffuse functions (quadruple zeta for CCSD(T)), on ωB97X-D3(BJ) structures, with a shared spin–orbit shift and, unless the value is vertical, zero-point energy. A member may never have been made. Each ion has the lowest form that any start reached. Other isomers weren't searched for, and may lie lower. The check that follows covers only the members that are marked as within it. On 23 measured adiabatic ionisation energies of transition metals' compounds (small oxides, carbonyls, Cp compounds and three monofluorides), ωB97M-V is off by a mean of 0.22 eV (2.9%), which passes the limit of 5% that was set beforehand, as do its trends."], "members": [{"member": "Fe(CO)4", "note": "It's within the check. The methods disagree on the spin of Fe(CO)4: the singlet is lower in B2GP-PLYP-D3(BJ), by up to 1.11 eV. The relaxed Fe(CO)4 is taken as the triplet in every method. The methods disagree on the spin of Fe(CO)4⁺: the quartet is lower in ωB97M-V, by up to 0.05 eV. The relaxed Fe(CO)4⁺ is taken as the doublet in every method. Its own record has more doubts.", "ωB97M-V": 6.96, "PBE0-D3(BJ)": 7.29, "r²SCAN-D4": 7.74, "B2GP-PLYP-D3(BJ)": 7.56, "CCSD(T)": 7.44}, {"member": "FeBr(CO)4", "note": "The quintet of FeBr(CO)4⁺ lies too close to its singlet to be sure of its spin.", "ωB97M-V": 7.91, "PBE0-D3(BJ)": 8.2, "r²SCAN-D4": 8.34, "B2GP-PLYP-D3(BJ)": 8.89}, {"member": "FeBr2(CO)4", "ωB97M-V": 8.71, "PBE0-D3(BJ)": 8.62, "r²SCAN-D4": 8.64, "B2GP-PLYP-D3(BJ)": 8.74}], "agreement": {"margin": 0.05, "all methods": {"on_each_member's_sign": {"agree": 3, "disagree": 0}, "on_each_pair's_order": {"agree": 2, "disagree": 1}}, "PBE0-D3(BJ) against ωB97M-V": {"on_each_member's_sign": {"agree": 3, "disagree": 0}, "on_each_pair's_order": {"agree": 3, "disagree": 0}, "mean_difference": 0.177, "mean_absolute_difference_as_percent_of_the_mean_size": 3.0, "mean_absolute_difference_in_changes_between_members_as_percent_of_their_mean_size": 24.0}, "r²SCAN-D4 against ωB97M-V": {"on_each_member's_sign": {"agree": 3, "disagree": 0}, "on_each_pair's_order": {"agree": 3, "disagree": 0}, "mean_difference": 0.38, "mean_absolute_difference_as_percent_of_the_mean_size": 5.4, "mean_absolute_difference_in_changes_between_members_as_percent_of_their_mean_size": 48.6}, "B2GP-PLYP-D3(BJ) against ωB97M-V": {"on_each_member's_sign": {"agree": 3, "disagree": 0}, "on_each_pair's_order": {"agree": 2, "disagree": 1}, "mean_difference": 0.537, "mean_absolute_difference_as_percent_of_the_mean_size": 6.8, "mean_absolute_difference_in_changes_between_members_as_percent_of_their_mean_size": 54.3}}}, {"quantity": "the adiabatic electron affinity, in eV", "methods_and_checks": ["Single points in PySCF, in a triple-zeta basis with diffuse functions (quadruple zeta for CCSD(T)), on ωB97X-D3(BJ) structures, with a shared spin–orbit shift and, unless the value is vertical, zero-point energy. A member may never have been made. Each ion has the lowest form that any start reached. Other isomers weren't searched for, and may lie lower. The check that follows covers only the members that are marked as within it. On 36 measured adiabatic electron affinities of transition metals' compounds (mostly oxides and carbonyls, with only two halides), ωB97M-V is off by a mean of 0.20 eV (9.8%), which passes the limit of 12% that was set beforehand, as do its trends."], "members": [{"member": "Fe(CO)4", "note": "The methods disagree on the spin of Fe(CO)4: the singlet is lower in B2GP-PLYP-D3(BJ), by up to 1.11 eV. The relaxed Fe(CO)4 is taken as the triplet in every method. ωB97M-V is 0.45 eV from CCSD(T) for this value, so the main value is unsure. Its own record has more doubts.", "ωB97M-V": 1.92, "PBE0-D3(BJ)": 2.18, "r²SCAN-D4": 2.58, "B2GP-PLYP-D3(BJ)": 2.08, "CCSD(T)": 2.38}, {"member": "FeBr(CO)4", "note": "The double hybrid lies 1.03 eV outside the other functionals' range for this value. Either side may be wrong, as where one determinant describes a species badly.", "ωB97M-V": 2.33, "PBE0-D3(BJ)": 2.53, "r²SCAN-D4": 2.88, "B2GP-PLYP-D3(BJ)": 3.92}, {"member": "FeBr2(CO)4", "ωB97M-V": 2.22, "PBE0-D3(BJ)": 2.49, "r²SCAN-D4": 2.53, "B2GP-PLYP-D3(BJ)": 2.72}], "agreement": {"margin": 0.05, "all methods": {"on_each_member's_sign": {"agree": 3, "disagree": 0}, "on_each_pair's_order": {"agree": 1, "disagree": 0, "too_close_to_tell": 2}}, "PBE0-D3(BJ) against ωB97M-V": {"on_each_member's_sign": {"agree": 3, "disagree": 0}, "on_each_pair's_order": {"agree": 2, "disagree": 0, "too_close_to_tell": 1}, "mean_difference": 0.243, "mean_absolute_difference_as_percent_of_the_mean_size": 11.3, "mean_absolute_difference_in_changes_between_members_as_percent_of_their_mean_size": 17.1}, "r²SCAN-D4 against ωB97M-V": {"on_each_member's_sign": {"agree": 3, "disagree": 0}, "on_each_pair's_order": {"agree": 2, "disagree": 0, "too_close_to_tell": 1}, "mean_difference": 0.507, "mean_absolute_difference_as_percent_of_the_mean_size": 23.5, "mean_absolute_difference_in_changes_between_members_as_percent_of_their_mean_size": 85.4}, "B2GP-PLYP-D3(BJ) against ωB97M-V": {"on_each_member's_sign": {"agree": 3, "disagree": 0}, "on_each_pair's_order": {"agree": 3, "disagree": 0}, "mean_difference": 0.75, "mean_absolute_difference_as_percent_of_the_mean_size": 34.8, "mean_absolute_difference_in_changes_between_members_as_percent_of_their_mean_size": 348.8}}}, {"quantity": "the peak of the total cross section for ionisation by electrons, in Å²", "methods_and_checks": ["The binary-encounter-Bethe (BEB) model, on PySCF's Hartree–Fock orbitals with its threshold moved to DFT's ionisation energy, or on G₀W₀'s levels from ωB97X-D3(BJ). Both have core potentials beyond Ne. On 1 measured peak cross section of a transition metal's compound, BEB on Hartree–Fock's levels is off by 0.30 Å² (2.0%), but that is too few to judge."], "members": [{"member": "Fe(CO)4", "note": "The methods disagree on the spin of Fe(CO)4: the singlet is lower in B2GP-PLYP-D3(BJ), by up to 1.11 eV. The relaxed Fe(CO)4 is taken as the triplet in every method. In the reference determinant of B2GP-PLYP-D3(BJ), Fe(CO)4 is a mixture of spins (⟨S²⟩ is 2.44, against 2.00 for a pure triplet), which makes B2GP-PLYP-D3(BJ) less sure.", "BEB on Hartree–Fock's levels": 12.8, "BEB on G₀W₀'s levels": 16.0}, {"member": "FeBr(CO)4", "BEB on Hartree–Fock's levels": 16.4, "BEB on G₀W₀'s levels": 19.3}, {"member": "FeBr2(CO)4", "BEB on Hartree–Fock's levels": 20.7, "BEB on G₀W₀'s levels": 23.3}], "agreement": {"BEB on G₀W₀'s levels against BEB on Hartree–Fock's levels": {"on_each_member's_sign": {"agree": 3, "disagree": 0}, "on_each_pair's_order": {"agree": 3, "disagree": 0}, "mean_difference": 2.9, "mean_absolute_difference_as_percent_of_the_mean_size": 17.4, "mean_absolute_difference_in_changes_between_members_as_percent_of_their_mean_size": 7.6}}}, {"quantity": "the mean static electronic polarisability, in Å³", "methods_and_checks": ["ωB97M-V without its VV10 term, in PySCF, with all electrons in x2c-TZVPPall and diffuse functions. The polarisability is the electronic part alone, from the dipole in small static fields. The check that follows covers only the members that are marked as within it. On 16 measured polarisabilities (of hydrides, halides, three metallocenes and OsO4), ωB97M-V is off by a mean of 0.31 Å³ (3.6%), which passes the limit of 6% that was set beforehand, as do its trends."], "members": [{"member": "Fe(CO)4", "note": "The methods disagree on the spin of Fe(CO)4: the singlet is lower in B2GP-PLYP-D3(BJ), by up to 1.11 eV. The relaxed Fe(CO)4 is taken as the triplet in every method. In the reference determinant of B2GP-PLYP-D3(BJ), Fe(CO)4 is a mixture of spins (⟨S²⟩ is 2.44, against 2.00 for a pure triplet), which makes B2GP-PLYP-D3(BJ) less sure.", "ωB97M-V": 14.2}, {"member": "FeBr(CO)4", "ωB97M-V": 16.3}, {"member": "FeBr2(CO)4", "ωB97M-V": 18.9}]}]}